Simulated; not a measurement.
{"formula": "SrAu2GeSe4", "space_group": "I222", "property": "dielectric response", "method": {"name": "r²SCAN perturbation theory for the field, and r²SCAN+rVV10 finite displacements for the vibrations, at 0 K", "program": "dft", "known_error": "In our tests against measurements, in r²SCAN, electronic permittivities over 5, in transition metals' compounds, were typically 16% too high (12 crystals), and static ones under 20 in those compounds were 13% off (10, mostly measured at room temperature)."}, "notes": ["In our tests on crystals that have gaps under 1.5 eV and no Pb or Bi, the electronic permittivity was up to 40% off.", "The indices and the reflectance, at normal incidence, hold well below the gap and above the vibrations, and the polarisability is by Clausius and Mossotti's relation. A single permittivity is a mean over directions, and the single index and the reflectance follow from the mean electronic permittivity. The principal indices are listed lowest first, and the birefringence is their spread.", "Tensors have x along a and y in the plane of a and b, and a Born tensor is that of the atom at its site's listed position, with a row for each direction of the field.", "The listed frequencies are harmonic, at Γ and transverse, with each degenerate set given once. Stability away from Γ wasn't calculated.", "The static permittivity is for a cell that keeps its shape, so it leaves out any part from a piezoelectric strain.", "The values leave out spin–orbit coupling."], "caution": "Some of these results are doubtful; see the notes after them.", "values": {"static_permittivity": 16.8, "electronic_permittivity": 7.5, "ionic_permittivity": 9.29, "refractive_index": 2.74, "principal_refractive_indices": [2.5, 2.755, 2.942], "birefringence": 0.442, "reflectance_below_the_gap": 0.216, "electronic_polarisability_Å3_per_formula_unit": 34.5, "static_permittivity_tensor": [[16.6, 0, 0], [0, 9.08, 0], [0, 0, 24.7]], "electronic_permittivity_tensor": [[8.66, 0, 0], [0, 6.25, 0], [0, 0, 7.59]], "born_charges_e": [{"site": "Sr", "mean": 2.75, "tensor": [[2.2, 0, 0], [0, 3.28, 0], [0, 0, 2.75]]}, {"site": "Au", "mean": 0.46, "tensor": [[0.78, 0, -0.24], [0, -0.04, 0], [-0.39, 0, 0.65]]}, {"site": "Ge", "mean": 2.52, "tensor": [[3.27, 0, 0], [0, 2.59, 0], [0, 0, 1.71]]}, {"site": "Se", "mean": -1.55, "tensor": [[-1.76, 0.3, -0.53], [-0.16, -1.45, 0.03], [-0.15, 0.11, -1.44]]}], "infrared_active_frequencies_cm-1": [23, 29, 50, 60, 61, 68, 106, 109, 115, 120, 150, 191, 221, 228, 258, 271, 271], "permittivity_that_each_adds": [4.7, 1.9, 0.0, 0.08, 0.53, 0.01, 0.29, 0.08, 0.31, 0.07, 0.65, 0.01, 0.13, 0.05, 0.27, 0.12, 0.1], "other_optical_frequencies_cm-1": [76, 121, 188, 194], "highest_polar_longitudinal_frequency_cm-1": 279}, "structure": {"cell": {"a": 6.666, "b": 7.751, "c": 8.175}, "sites": [["Sr", "2a", 0, 0, 0], ["Au", "4h", 0.5, 0.3103, 0], ["Ge", "2d", 0, 0.5, 0], ["Se", "8k", 0.2009, 0.3219, 0.1726]], "relaxed_in": "r²SCAN+rVV10", "starting_structure": "a calculated one, made by putting other elements into a structure from the Materials Project or the Crystallography Open Database and relaxing it with the learned potential PET-OMat"}, "ground_state": {"method": "r²SCAN+rVV10", "program": "dft", "energy_above_hull_meV_per_atom": 33, "magnetic_order": "none"}, "notes_on_the_results": {"notes": ["The least direct gap is only 0.71 eV in r²SCAN+rVV10, whose gaps are usually too narrow, so the electronic permittivity and the figures that grow with it may be too large. In our tests r²SCAN's ε∞ was 7% above measurement in GaAs, but 29% in Cu₂O, whose band edge has d states.", "Of the 9.29 that the ions add to the mean permittivity, 4.70 comes from the vibration at 23 cm⁻¹ (kinetic energy 57% Sr, 25% Se and 18% Au) and 1.90 from that at 29 cm⁻¹ (59% Sr, 29% Se and 11% Au). The polar vibrations' mean frequency, weighted by what each adds and taken over inverse squares, is 29 cm⁻¹.", "The lowest optical vibration's kinetic energy is 57% Sr, 25% Se and 18% Au, and the highest one's 61% Ge and 39% Se.", "The remaining notes are on the crystal's structure and ground state.", "At its size, the gap in r²SCAN+rVV10 is typically 20 to 40% too narrow, by our tests, and can be under half the real one."]}, "run_times": {"this_property": ["r²SCAN+rVV10 finite-difference Γ-point phonons with their ground state, 2 runs (8 atoms): 1.7 min (192 k-points) and 5.5 min (9×9×9 k-mesh) on 16 vCPUs (AMD EPYC).", "r²SCAN DFPT permittivity and Born charges with their ground state (8 atoms, 192 k-points, further k-points of its own for the field's response): 1.8 min on 4 vCPUs (Intel Xeon 6975P-C).", "Together these used 2.0 vCPU-hours."]}}